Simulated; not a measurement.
{"fragment": "Co(CO)3(NO)", "formula": "CoC3NO4", "face": "Co(0001)", "about": "Part of a network of reactions for the thermal atomic layer deposition of Co on itself. The slab was cut from the crystal at rev-vdW-DF2's lattice (a = 2.478, c = 4.003 Å), and is 6.0 Å thick, with its lowest 50% of atoms held. It's a magnet in rev-vdW-DF2, with up to 1.7 μB on an atom, and the learned potentials that proposed its structures take no spin. In rev-vdW-DF2's tests of this slab with Cl, CO and an adatom, a finer k-mesh than the energies' moved an energy of adsorption by up to 0.02 eV (1.2%), a wider cell (where the site was the same) by 0.01 eV (0.7%), and more held layers by 0.02 eV (0.9%), where the percentages are of those energies' mean size. r²SCAN+rVV10 makes the clean slab a stronger magnet than rev-vdW-DF2 does (1.80 μB an atom against 1.67), and can stand apart on it: counted from CH₄ and H₂, it puts a C atom 0.67 eV higher, against at most 0.13 on the pure metals without spin.", "method": "Plane-wave PAW DFT. rev-vdW-DF2 made the structures and vibrations, from starts that learned potentials proposed, and r²SCAN+rVV10, optB88-vdW and RPBE are single points on those structures. optB88-vdW is close kin to rev-vdW-DF2, so their agreement shows little, and RPBE has no dispersion, so it binds large fragments too weakly. A star marks what is adsorbed. Each fragment is alone in its cell on a clean face, where a film that grows is crowded and rough. Energies are electronic, with no zero-point energy unless they say so. The slab is Co64, with its lowest 32 atoms held, in a cell of 0.85 nm² by 25 Å, with a dipole correction. Its k-mesh is 2×2 shifted for structures and 3×3 shifted for energies, which are extrapolated from a Gaussian smearing of 0.2 eV. Each energy had a search for lower electronic states. rev-vdW-DF2's also tested for a magnet, and the other methods have spin only where it found one. Free molecules and solids were relaxed in rev-vdW-DF2 too, in cells and meshes of their own, and each method has one cutoff for them and the slab. Atoms count as bonded within 1.22 times the sum of their covalent radii plus 0.1 Å, and hollows of different stacking aren't told apart. Wavenumbers are with the slab held still, so by the reduced mass the stretch of a bond to one of its atoms is too low, by up to about half where that atom is much the lighter.", "search": "The learned potential PET-MAD relaxed 112 starts, which were made by bringing the free molecule down onto the face, and as that could put its centre on the slab, 72 more that were docked. It then tried 96 changes to the lowest. Another learned potential relaxed 144 more starts. DFT relaxed 5 of the proposed structures.", "known_errors": ["Against 9 binding energies of H, O and small molecules on Ru, Rh and Ir, derived from measurements, the mean absolute error was 0.33 eV (29% of the mean size) in rev-vdW-DF2, 0.49 (43%) in r²SCAN+rVV10, 0.33 (29%) in optB88-vdW and 0.29 (25%) in RPBE. In rev-vdW-DF2, all of them were too strong. RPBE's error is mostly that of NH₃ and two alkanes, which it binds too weakly or not at all. In rev-vdW-DF2, 7 differences between them of over 0.2 eV (0.61 on average) were 25% off, and 100% had the right sign. So rev-vdW-DF2 missed our pass mark (0.2 eV and 25%, with differences under 50% off and 85% right in sign). Trends between faces are barely tested. No measured case had a halogen, a precursor or a large ligand, or was on Mo or a compound.", "In all 26 whole reactions that were checked against tabulated enthalpies (of metal halides, carbonyls and RuO₄), all four methods put the way from the gaseous precursor to the film too far uphill, by a mean 1.6 to 1.9 eV a molecule (47% to 57% of the mean size). Their spread doesn't show this error, and how it's shared among the steps is unknown.", "A random 75 early fragments were searched again, about three times as hard and from another seed. In rev-vdW-DF2 that found a state over 0.1 eV lower (3% of a mean formation energy) in 6 of them, by at most 0.8 eV. The larger ones among them had had about 50 to 65 starts on PET-MAD, where later ones have 112."], "first_starts_that_became_something_else_on_PET-MAD": {"Co(CO)2(NO)* + CO*": 18, "CoN(CO)3* + O*": 2, "Co(CO)(NO)* + 2 CO*": 1}, "adsorption_energy_eV": {"reaction": "Co(CO)3(NO)(g) → Co(CO)3(NO)*", "rev-vdW-DF2": -2.89, "r²SCAN+rVV10": -2.85, "optB88-vdW": -2.75, "RPBE": -0.61, "range": "2.28 eV, 100% of their mean size (0.14 eV without RPBE)", "signs": "agree"}, "formation_energy_eV": {"reaction": "Co(solid) + 3 CH4(g) + 4 H2O(g) + NH3(g) → Co(CO)3(NO)* + 11.5 H2(g)", "rev-vdW-DF2": 5.71, "r²SCAN+rVV10": 7.21, "optB88-vdW": 5.49, "RPBE": 8.12, "range": "2.63 eV, 40% of their mean size (1.72 eV without RPBE)", "signs": "agree"}, "desorption": {"about": "Whole, by detailed balance with an ideal gas, assuming that every collision sticks with no barrier, on 15 sites a nm². It may react sooner. The adsorbate's atoms vibrate harmonically on a rigid slab, with imaginary modes and those under 50 cm⁻¹ raised to that, which understates the entropy of what is loosely bound.", "°C": [200, 300, 400], "rev-vdW-DF2_zero_point_change_on_adsorbing_eV": -0.06, "free_energy_of_adsorption_at_10_Pa_eV": {"rev-vdW-DF2": [-1.41, -1.1, -0.79], "r²SCAN+rVV10": [-1.37, -1.05, -0.74], "optB88-vdW": [-1.27, -0.95, -0.64]}, "log10_rate_constant_per_s": {"rev-vdW-DF2": [-11.3, -5.9, -2.2], "r²SCAN+rVV10": [-10.8, -5.5, -1.8], "optB88-vdW": [-9.7, -4.6, -1.1], "range": [1.6, 1.3, 1.1]}, "unbound_at_this_structure_or_too_weakly_bound_for_a_rate_in": ["RPBE"]}, "in_rev-vdW-DF2": {"bonded": "Co to 2 Co; C to 3 Co (×2); O to 1 Co (×2); N to 3 Co", "bonds_to_the_slab_Å": {"Co1–Co(s)": [2.43, 2.43], "C2–Co(s)": [1.95, 2.16, 2.21], "O3–Co(s)": [2.16], "C4–Co(s)": [1.95, 2.06, 2.22], "O5–Co(s)": [2.08], "N8–Co(s)": [1.83, 1.87, 1.88]}, "own_bonds_Å": {"Co1–C2": 1.89, "C2–O3": 1.23, "Co1–C4": 1.89, "C4–O5": 1.24, "Co1–C6": 1.78, "C6–O7": 1.15, "Co1–O9": 2.01, "N8–O9": 1.28}, "bader_charge_e": -1.58, "bader_charges_e": {"Co1": 0.66, "C2": 0.45, "O3": -1.07, "C4": 0.4, "O5": -1.06, "C6": 0.99, "O7": -1.09, "N8": -0.35, "O9": -0.5}, "work_function_eV": {"clean": 5.21, "with_it": 5.68}, "d_band_centre_of_the_bonded_atoms_when_clean_eV": -1.39, "moment_of_the_cell_μB": {"clean": 106.89, "with_it": 103.3}, "largest_move_of_a_slab_atom_Å": 0.1, "wavenumbers_cm-1": "53 64 83 129 144 150 175 182 229 250 276 316 333 362 377 386 394 422 456 468 490 499 541 1180 1441 1506 2046", "poses_and_their_eV_above_it_on_the_structures_mesh": [["Co to 2 Co; C to 3 Co (×2); O to 1 Co (×2); N to 3 Co", 0.0], ["Co to 2 Co; C to 3 Co (×2); O to 1 Co (×2); N to 3 Co", 0.15], ["Co to 3 Co; C to 1 Co (×2); N to 3 Co", 0.16], ["Co to 3 Co; C to 2 Co; O to 1 Co (×3); C to 3 Co; N to 3 Co", 0.29]], "structure_Å": "Co1 0.00 0.00 2.03; C2 -0.66 -1.72 1.58; O3 -0.63 -2.80 2.16; C4 1.80 -0.28 1.53; O5 2.78 -0.82 2.07; C6 0.31 -0.33 3.75; O7 0.54 -0.56 4.85; N8 -1.70 1.69 1.18; O9 -1.41 1.39 2.40; Co(s) 0.71 -1.15 0.02; Co(s) -0.53 1.06 -0.09; Co(s) -0.53 -3.31 0.06; Co(s) -1.75 -1.12 0.08; Co(s) 3.23 -1.14 0.05; Co(s) 1.89 1.03 0.09; Co(s) -1.77 3.19 0.08; Co(s) -3.03 1.01 0.05"}, "doubts": ["Some of these results are doubtful; see the notes after them."], "notes_on_the_results": {"doubts": ["It has a ligand that touches its Co only by another atom than the usual N, which is 2.54 Å away.", "In DFT 1 of its 5 starts didn't stay whole, and the lowest of those became Co(CO)2(NO)* + CO*, so this minimum may be a high and short-lived one, whose energy is no guide to how strongly the face binds it."]}, "run_times": ["a search for a fragment's poses with the learned potential PET-MAD (73 atoms): 2,789 s on 16 vCPUs (Intel Xeon).", "relaxations with a learned potential, and not DFT (73 atoms): 27 s on one shared H100.", "rev-vdW-DF2 relaxation of a slab, 6 runs (64 to 73 atoms): 82 to 353 s each on 16 vCPUs (AMD EPYC, Intel Xeon).", "rev-vdW-DF2 single point on a slab, with a search for lower electronic states, 3 runs (64 to 73 atoms): 125 to 431 s each on 16 vCPUs (AMD EPYC, Intel Xeon).", "r²SCAN+rVV10 single point on a slab, with a search for lower electronic states, 2 runs (64 to 73 atoms): 301 to 483 s each on 16 vCPUs (AMD EPYC).", "optB88-vdW single point on a slab, with a search for lower electronic states, 2 runs (64 to 73 atoms): 136 to 824 s each on 16 vCPUs (AMD EPYC, Intel Xeon).", "RPBE single point on a slab, with a search for lower electronic states, 2 runs (64 to 73 atoms): 103 to 140 s each on 16 vCPUs (AMD EPYC).", "rev-vdW-DF2 force constants of an adsorbate by finite differences in the DFT code, 2 runs (73 atoms): 687 to 903 s each on 16 vCPUs (AMD EPYC, Intel Xeon)."]}